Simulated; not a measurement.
{"formula": "MgZr6Bi2", "space_group": "P-62m", "property": "electric field gradients and quadrupole couplings", "method": {"name": "r²SCAN", "program": "dft", "known_error": "In our tests on 74 crystals, 83 quadrupole couplings of various elements lay typically 10% from the measured ones, and within 25% four times in five, though small ones can be far off."}, "notes": ["The gradients are for atoms at rest. Vzz is the tensor's principal value of largest size. A coupling is the size of eQVzz/h, for the isotope's tabulated quadrupole moment Q (Stone, IAEA, INDC(NDS)-0833, 2021, and for Bi arXiv:2503.19488). A site's number counts its element's sites in the structure's order. The gradients are calculated with harder PAW data than usual, which can change the gradients at elements other than Bi by about a tenth.", "Spin–orbit coupling is left out, which can move the gradients at and beside Bi. In our tests it moved some heavy elements' by next to nothing, and Bi's in Bi₂Se₃ by over half."], "caution": "Some of these results are doubtful; see the notes after them.", "values": {"sites": {"Mg": {"Vzz_1e21_V_per_m2": -0.55, "asymmetry": 0.0, "isotope": "25Mg", "quadrupole_coupling_size_MHz": 2.65, "highest_NQR_line_MHz": 0.794}, "Zr1": {"Vzz_1e21_V_per_m2": -8.66, "asymmetry": 0.37, "isotope": "91Zr", "quadrupole_coupling_size_MHz": 36.8, "highest_NQR_line_MHz": 10.8}, "Zr2": {"Vzz_1e21_V_per_m2": -1.51, "asymmetry": 0.54, "isotope": "91Zr", "quadrupole_coupling_size_MHz": 6.44, "highest_NQR_line_MHz": 1.84}, "Bi": {"Vzz_1e21_V_per_m2": 12.5, "asymmetry": 0.0, "Vzz_axis": "along c", "isotope": "209Bi", "quadrupole_coupling_size_MHz": 127, "highest_NQR_line_MHz": 21.2}}}, "structure": {"cell": {"a": 7.816, "c": 4.004}, "sites": [["Mg", "1a", 0, 0, 0], ["Zr", "3f", 0.4029, 0, 0], ["Zr", "3g", 0.7553, 0, 0.5], ["Bi", "2d", "1/3", "2/3", 0.5]], "relaxed_in": "r²SCAN", "starting_structure": "a calculated one from the Open Quantum Materials Database"}, "ground_state": {"method": "r²SCAN", "program": "dft", "energy_above_hull_meV_per_atom": 72, "magnetic_order": "none"}, "notes_on_the_results": {"notes": ["By Löwdin's projections, Bi's p orbital along the axis of Vzz holds 1.23 electrons, and the two across it 1.28 each on average. These counts move charge from anions to cations, so they compare only between sites with like neighbours, and to about 0.03 electron. In our tests an imbalance of under 0.2 electron followed the gradient poorly.", "At Mg, Zr1 and Zr2, a coarser mesh of k-points may change the gradient by up to a quarter, or by 0.04 × 10²¹ V/m² where it is small."]}, "run_times": {"this_property": ["r²SCAN single point with electric field gradients (9 atoms, 2,420 k-points, 800 eV cutoff): 50 s on 16 vCPUs (AMD EPYC).", "r²SCAN single point with electric field gradients (9 atoms, 1,024 k-points, 800 eV cutoff): 57 s on 4 vCPUs (AMD EPYC).", "r²SCAN single point (9 atoms, 588 k-points): 35 s on 4 vCPUs (AMD EPYC).", "Together these used 19 vCPU-minutes."]}}